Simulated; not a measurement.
{"formula": "LaY3S6", "space_group": "P2_1/m", "property": "Seebeck coefficient against doping and temperature", "of": {"carriers": "electrons"}, "method": {"name": "Boltzmann equation at a constant relaxation time, on r²SCAN's bands with spin–orbit coupling", "program": "The DFT code and BoltzTraP2 26.3.1"}, "notes": ["BoltzTraP2 interpolated the bands from 163 k-points that symmetry leaves distinct, and misses further points near the edges by about 1 meV.", "Each mass is that of one parabolic band with as many electrons and the same conductivity or Seebeck coefficient.", "The values without an axis are for grains of all orientations side by side. In so low a symmetry the axes are the conductivity's principal ones, which are found anew at each doping and temperature.", "While one sign of carrier conducts, the coefficient depends on how the relaxation time changes with energy, and not on its length. The second set of values has scattering in proportion to the density of states, which in doped crystals missed measurements by more, nearly always falling short, and sometimes had the wrong sign.", "The highest power factor is sought among the dopings of 10¹⁷ to 10²¹ per cm³ that give the coefficient the carriers' own sign, and leave the Fermi level within 0.5 eV of the gap.", "Doping only moves the Fermi level in the static crystal's bands, which is crude at 10²¹ per cm³. Phonon drag and polarons are left out, and whether the crystal can be so doped or so heated isn't calculated.", "The remaining notes are on the crystal's structure and ground state.", "The gap in r²SCAN is typically 20 to 30% too narrow, by our tests."], "caution": "Some of these results are doubtful; see the notes after them.", "structure": {"cell": {"a": 11.122, "b": 4.021, "c": 11.392, "beta": 108.75}, "sites": [["La", "2e", 0.0506, 0.25, 0.1949], ["Y", "2e", 0.1614, 0.25, 0.5876], ["Y", "2e", 0.4439, 0.25, 0.333], ["Y", "2e", 0.6794, 0.25, 0.0016], ["S", "2e", 0.1196, 0.25, 0.9628], ["S", "2e", 0.3938, 0.25, 0.5571], ["S", "2e", 0.4776, 0.25, 0.1109], ["S", "2e", 0.7315, 0.25, 0.7709], ["S", "2e", 0.8031, 0.25, 0.2514], ["S", "2e", 0.9179, 0.25, 0.5925]], "relaxed_in": "r²SCAN", "starting_structure": "a calculated one from the Materials Project"}, "values": {"net_doping_per_cm3": [1e+18, 1e+19, 1e+20, 1e+21], "seebeck_coefficient_microvolt_per_K": {"300 K": [-468, -273, -105, -20], "600 K": [-554, -357, -168, -38], "900 K": [-598, -401, -207, -56]}, "seebeck_coefficient_with_scattering_by_density_of_states_microvolt_per_K": {"300 K": [-417, -225, -70, -5], "600 K": [-506, -310, -130, -21], "900 K": [-558, -361, -173, -36]}, "seebeck_coefficient_by_axis_microvolt_per_K": {"best conducting": {"300 K": [-469, -274, -108, -18], "600 K": [-561, -364, -178, -39], "900 K": [-612, -414, -222, -59]}, "second": {"300 K": [-466, -271, -104, -26], "600 K": [-548, -350, -161, -33], "900 K": [-585, -388, -192, -43]}, "third": {"300 K": [-469, -274, -99, -29], "600 K": [-539, -341, -144, -47], "900 K": [-570, -372, -173, -64]}}, "conductivity_over_relaxation_time_1e18_per_ohm_m_s": {"300 K": [0.037, 0.37, 3.5, 21], "600 K": [0.035, 0.34, 3.3, 21], "900 K": [0.032, 0.32, 3.0, 22]}, "conductivity_over_relaxation_time_by_axis_1e18_per_ohm_m_s": {"best conducting": {"300 K": [0.061, 0.6, 5.9, 49], "600 K": [0.058, 0.58, 5.7, 49], "900 K": [0.056, 0.56, 5.5, 48]}, "second": {"300 K": [0.031, 0.31, 2.9, 9.2], "600 K": [0.028, 0.28, 2.7, 11], "900 K": [0.025, 0.25, 2.3, 11]}, "third": {"300 K": [0.019, 0.19, 1.8, 3.4], "600 K": [0.017, 0.17, 1.5, 4.3], "900 K": [0.014, 0.14, 1.3, 4.9]}}, "undoped_seebeck_coefficient_microvolt_per_K": {"900 K": -83}, "undoped_seebeck_coefficient_with_scattering_by_density_of_states_microvolt_per_K": {"900 K": -144}, "undoped_seebeck_coefficient_by_axis_microvolt_per_K": {"best conducting": {"900 K": -460}, "second": {"900 K": 360}, "third": {"900 K": -104}}, "undoped_conductivity_over_relaxation_time_1e18_per_ohm_m_s": {"900 K": 0.00076}, "undoped_conductivity_over_relaxation_time_by_axis_1e18_per_ohm_m_s": {"best conducting": {"900 K": 0.00099}, "second": {"900 K": 0.00086}, "third": {"900 K": 0.00042}}, "undoped_carriers_of_each_sign_per_cm3": {"900 K": 1.3e+16}, "fermi_level_above_the_conduction_band_bottom_eV": {"300 K": [-0.07, -0.01, 0.09, 0.42], "600 K": [-0.21, -0.08, 0.06, 0.42], "900 K": [-0.36, -0.18, 0.02, 0.41]}, "conductivity_mass_in_electron_masses": {"300 K": [0.76, 0.76, 0.8, 1.4], "600 K": [0.82, 0.82, 0.85, 1.3], "900 K": [0.89, 0.89, 0.93, 1.3]}, "seebeck_mass_in_electron_masses": {"300 K": [0.82, 0.82, 0.82, 0.66], "600 K": [0.8, 0.8, 0.78, 0.64], "900 K": [0.75, 0.75, 0.73, 0.64]}, "highest_power_factor_over_relaxation_time_1e10_W_per_m_K2_s": {"300 K": 4.1, "600 K": 9.4, "900 K": 14}, "doping_at_that_power_factor_per_cm3": {"300 K": 6e+19, "600 K": 1e+20, "900 K": 2e+20}, "seebeck_coefficient_at_that_power_factor_microvolt_per_K": {"300 K": -139, "600 K": -160, "900 K": -170}, "gap_of_these_bands_eV": 1.41}, "ground_state": {"method": "r²SCAN", "program": "dft", "energy_above_hull_meV_per_atom": 0, "magnetic_order": "none"}, "notes_on_the_results": {"notes": ["The bands have a gap of 1.41 eV, against a gap of 1.42 eV without spin–orbit coupling. r²SCAN puts empty f bands too low and filled ones too high, so these results would be unreliable if the narrow f bands of La lay near a band edge, which this calculation doesn't tell.", "Within 0.3 eV of their bottom, the conduction bands have minima at Γ (one valley).", "The undoped values hang on the gap, and the coefficient above all on the assumption that electrons and holes have the same relaxation time. At 900 K they hold only for a perfect crystal, since a real one's defects can outnumber so few carriers. At 300 and 600 K the gap is too wide for the sums to give them."], "on_the_method": {"known_error": "In our only tests with gaps over 1 eV in r²SCAN, on three oxides and TiCoSb, whose gaps reach 2.2 eV, it fell short of all 14 measured coefficients, typically by a third."}}, "run_times": {"this_property": ["r²SCAN+SOC single point with band energies, 3 runs (20 atoms, 20 k-points): from 42 s (bands at 28 k-points) to 77 s (bands at 81 k-points) on 16 vCPUs (AMD EPYC), summing to 3.0 min.", "BoltzTraP2, band interpolation and Boltzmann transport (20 atoms, 13 bands, 163 irreducible k-points): 4 s on 4 vCPUs (Intel Xeon).", "BoltzTraP2, band interpolation and search for valleys (20 atoms, 13 bands, 163 irreducible k-points): 2 s on 4 vCPUs (Intel Xeon).", "Together these used 49 vCPU-minutes."]}}